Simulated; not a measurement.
{"formula": "CoAl3", "space_group": "Pnma", "property": "optical response and colour of a metal", "method": {"name": "r²SCAN", "program": "dft", "known_error": "In our tests on 21 metals, its reflectance near 633 nm missed the measured one by 4 percentage points in the median, but by 19 to 28 in copper, TiN and AuAl₂, and in an earlier test by 38 in VN."}, "notes": ["The spectrum is that of independent particles, without local fields or spin–orbit coupling. The free electrons' damping isn't calculated, but taken as 0.1 eV. The transitions between bands are smeared by 0.1 eV, and their lifetimes, which would smooth peaks and dips, are left out.", "A reflectance is a flat surface's at normal incidence, and the colour is that of its mirror reflection in daylight. They and ε are means over polarisations. The film is free-standing and has that mean ε, and the sunlight is AM1.5G. The sphere is far smaller than the wavelength, and a value for a range is a mean over photon energy. The dip is the lowest clear local minimum from 390 to 750 nm, and its place is only rough.", "The lowest plasmon is taken as the first energy at which ε₁ rises through zero with an ε₂ under 2, or under 5 if that zero is sharp. The strongest peak of energy loss can lie far higher. Over 8 eV ε₁ often grazes zero, so the plasmon can be many eV wide, and another zero could have counted. Its energy hasn't been tested against measurement.", "The remaining notes are on the crystal's structure and ground state.", "r²SCAN puts the magnetic metals Cr, Fe and Co too low in energy beside many of their compounds, so one that has been made can seem unstable, most of all where that element is among its competing phases."], "caution": "The crystal's structure or ground state is in some doubt; see the notes after the results.", "values": {"unscreened_plasma_energy_of_free_electrons_eV": 2.78, "least_unscreened_plasma_energy_over_polarisations_eV": 2.5, "polarisation_of_plasmon_and_onset": "along a", "lowest_plasmon_eV": 17.91, "interband_onset_eV": null, "reflectance_percent": {"450 nm": 50, "550 nm": 48, "633 nm": 47, "650 nm": 48}, "permittivity_at_633_nm": {"ε1": 8.7, "ε2": 18}, "dip_in_reflectance": {"wavelength_nm": 600, "reflectance_percent": 46}, "interband_ε2": {"0.5 eV": 29, "0.75 eV": 26, "1 eV": 23, "1.25 eV": 26, "1.5 eV": 23, "2 eV": 18, "3 eV": 23, "5 eV": 12}, "colour_CIELAB": {"L*": 74, "a*": 0, "b*": -2, "C*": 2}, "sunlight_absorbed_by_an_opaque_piece_percent": 49, "daylight_through_a_10_nm_film_percent": 23, "width_of_hyperbolic_range_eV": 0.0, "absorption_of_a_small_sphere_in_water_um2_per_um3": {"400 to 700 nm": 8.9, "700 to 1350 nm": 4.3}, "mean_interband_ε2_from_800_to_2500_nm": 25}, "structure": {"cell": {"a": 6.827, "b": 7.348, "c": 4.475}, "sites": [["Co", "4c", 0.136, 0.25, 0.0609], ["Al", "4c", 0.4834, 0.25, 0.9269], ["Al", "8d", 0.1682, 0.5675, 0.9097]], "relaxed_in": "r²SCAN", "starting_structure": "a calculated one from the Alexandria database"}, "ground_state": {"method": "r²SCAN", "program": "dft", "energy_above_hull_meV_per_atom": 16, "magnetic_order": "none"}, "notes_on_the_results": {"notes": ["The free electrons' plasma energy is 2.78 eV (3.1 along a, 2.5 along b and 2.7 along c). The plasmon is given for light polarised along a, where the crystal conducts best. That polarisation's ε₁ first rises through zero at 0.72 eV, but with an ε₂ of 19 that is too damped to count as a plasmon. The lowest zero that is sharp, or has little loss, is the plasmon at 17.91 eV.", "Up to 8 eV, the mean ε₂ of the transitions between bands has a local peak of 25 at 3.3 eV. For light polarised along a, the ε₂ of the transitions between bands is already over 1 at 0.3 eV, the lowest energy that is looked at, so no onset is given. A clear window, in which it stays under 1 just above the plasmon, is looked for only where the plasmon lies under 5 eV.", "At 633 nm, depending on the polarisation, it reflects 47% along a, 48% along b and 46% along c, a contrast of 3 points by the unrounded values.", "The absorption of a small sphere of it in water has no strong, clear peak between 0.5 and 5 eV, but rises to 38 μm² per μm³ by 5 eV. The sphere's plasmon needs ε₁ near −3.5 and a small ε₂.", "From 3.32 eV to 4.00 eV, ε₁ is negative for one polarisation and positive for another, and that is the widest of several such stretches. But to count as hyperbolic it has to be larger in size than ε₂ in both, and no such range is 0.05 eV wide. Within that stretch it comes nearest at 3.71 eV, where ε is 5.4 + 23i along a, −2.6 + 27i along b and −5.4 + 22i along c.", "The remaining notes are on the crystal's structure and ground state.", "The crystal lies 16 meV per atom above another structure of this formula, one built by analogy with a form of IrAl₃, in space group P6_3/mmc."]}, "run_times": {"this_property": ["r²SCAN single point with independent-particle optics (16 atoms, 280 k-points, 90 empty bands): 20 min on 4 vCPUs (AMD EPYC)."]}}